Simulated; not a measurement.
{"formula": "YFeAl2", "space_group": "Cmcm", "property": "magnetic ground state among collinear orders", "method": {"name": "r²SCAN", "program": "dft", "known_error": "On metals of V to Ni other than oxides and halides in our tests, it told rightly whether a magnet has a net moment or is an antiferromagnet in 82 of 96, made strong magnets' net moments 14% too large on average, and gave moments to 13 of 22 that have no magnetic order. Its competing phases and elements may have used any of our builds. Put on one zero, their energies agreed within 0.13 meV per atom in nine of ten, but about one magnetic run in fifty ended in another state."}, "notes": ["The moments are spins alone, and a site's is that within a sphere whose radius is about 0.4 of its atom's shortest bond.", "Moments that are too large can reverse the polarisation's sign, as they do in iron.", "r²SCAN puts the magnetic metals Cr, Fe and Co too low in energy beside many of their compounds, so one that has been made can seem unstable, most of all where that element is among its competing phases.", "In our tests r²SCAN made most magnetic metals' net moments too large, a few by over half. A weak moment can be several times too large, and even a large one may not be real."], "caution": "Some of these results are doubtful; see the notes after them.", "values": {"magnetic_order": "ferromagnetic", "kind_of_order_is_decided_in_this_method": true, "net_moment_μB_per_formula_unit": 2.1, "magnetisation_T": 0.33, "site_moments_μB": {"Y": -0.09, "Fe": 2.36, "Al": -0.03}, "spin_polarisation_at_fermi_level_percent": -38, "list_of_orders": [{"order": "parallel spins", "energy_meV_per_magnetic_atom": 0}, {"order": "spins opposed in none of the Fe–Fe pairs at 4.09 Å, half at 4.12 Å and none at 5.56 Å", "energy_meV_per_magnetic_atom": 23}, {"order": "spins opposed in half of the Fe–Fe pairs at 4.09 Å, 1/4 at 4.12 Å and 1/4 at 5.56 Å", "energy_meV_per_magnetic_atom": 31}, {"order": "spins opposed in none of the Fe–Fe pairs at 4.09 Å, none at 4.12 Å and all at 5.56 Å", "energy_meV_per_magnetic_atom": 32}, {"order": "spins opposed in all of the Fe–Fe pairs at 4.09 Å, half at 4.12 Å and half at 5.56 Å", "energy_meV_per_magnetic_atom": 42}]}, "structure": {"cell": {"a": 4.086, "b": 10.35, "c": 6.977}, "sites": [["Y", "4c", 0, 0.0673, 0.25], ["Fe", "4c", 0, 0.7885, 0.25], ["Al", "8f", 0, 0.3498, 0.0559]], "relaxed_in": "r²SCAN", "starting_structure": "a calculated one from the Alexandria database"}, "ground_state": {"method": "r²SCAN", "program": "dft", "energy_above_hull_meV_per_atom": 105}, "notes_on_the_results": {"notes": ["By their coarse meshes of k-points, the list's energies can be several meV off.", "The polarisation is averaged over about 0.1 eV, and is negative since it favours the minority spin.", "This is the lowest state found from 17 collinear starts. The list's distances and energies, per Fe, are from rougher runs with fewer k-points, on the structure relaxed from parallel spins. With the two compared states relaxed and with the full k-points, the best other state lies 9.6 meV per Fe higher. The list leaves out further states, from +51 up."]}}